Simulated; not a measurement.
{"formula": "Sr2MnZrO6", "space_group": "Fm-3m", "property": "orbital make-up of the electronic states", "method": {"name": "r²SCAN+U (U = 1.7 eV on Mn), with Löwdin's projections of the states", "program": "our DFT code", "known_error": "In our tests on eleven compounds of Cr to Ni, VASP's U, which acts on other orbitals than our DFT code's, gave the d states 1 to 9 points more of the valence edge, in one made the lowest empty state another band's, and moved the d states' centre up by up to 0.4 eV and the anion's p down by up to 0.6 in the five where those were compared, while another choice of orbitals often changes a share by 10 to 60% of itself."}, "notes": ["Our DFT code projects the states on free atoms' orbitals, made orthogonal by Löwdin's method, and our own script averages over energy, so counts and shares are approximate.", "A shell's centre is the mean energy of the middle 80% of its filled states, over all its element's atoms, and its marks are the means around their 10% and 90% points. Its count includes its share of the bonds, so a formally empty shell has one too.", "What a shell has below the lowest energy that is counted, as in the 2s bands of N, O and F, is left out, so its count can be short.", "Energies are from the valence-band top, and states are counted down to −12 eV. A shell may have gaps between its marks, so its centre is a mean and needn't be a level. Weight in a distant band can pull a mark far out, and the centre too.", "The U lowers the filled states of the shell that it acts on and raises the empty ones, so these figures depend on its size.", "The shares of the highest filled and the lowest empty state are means over any states that are degenerate with them. Those within 0.3 eV can differ, since a flatter band nearby can outweigh that state.", "The rest of the states lies in shells that aren't named, such as most elements' outer s, or in no orbital, as between the atoms. Most metals' empty p shells aren't projected on, so their neighbours' counts and shares take in part of that weight.", "The empty d shell of Sr is projected on for the shares, and not for the counts.", "The d shell of Sr is wide enough to take in part of the neighbours' states, so its weight in the filled states can be too high.", "The remaining notes are on the crystal's structure and ground state.", "In our tests on oxides, the gap in r²SCAN with a U missed measured ones by 0.5 eV on average, and was about as often too wide as too narrow.", "r²SCAN+U can choose the wrong magnetic order, or give one to a crystal that really has none."], "caution": "The crystal's structure or ground state is in some doubt; see the notes after the results.", "structure": {"cell": {"a": 7.919}, "sites": [["Sr", "8c", 0.25, 0.25, 0.25], ["Mn", "4a", 0, 0, 0], ["Zr", "4b", 0.5, 0.5, 0.5], ["O", "24e", 0.2393, 0, 0]], "relaxed_in": "r²SCAN+U (U = 1.7 eV on Mn)", "starting_structure": "a calculated one from the Materials Project"}, "values": {"filled_shells": {"Mn 3d": {"electrons_per_atom": 4.7, "centre_eV": -3.91, "lower_mark_eV": -5.1, "upper_mark_eV": -1.0}, "Zr 4d": {"electrons_per_atom": 1.9, "centre_eV": -3.27, "lower_mark_eV": -4.9, "upper_mark_eV": -1.7}, "O 2p": {"electrons_per_atom": 5.1, "centre_eV": -2.21, "lower_mark_eV": -4.5, "upper_mark_eV": -0.6}}, "shares_within_0.3_eV_of_the_valence_band_top_percent": {"O 2p": 97, "Sr 4d": 1, "the rest": 1}, "shares_within_0.3_eV_of_the_conduction_band_bottom_percent": {"Mn 3d": 55, "O 2p": 25, "Zr 4d": 9, "the rest": 10}, "shares_of_the_highest_filled_state_percent": {"O 2p": 99, "Sr 4d": 1, "the rest": 1}, "shares_of_the_lowest_empty_state_percent": {"Mn 3d": 57, "O 2p": 19, "Zr 4d": 13, "the rest": 10}}, "ground_state": {"method": "r²SCAN+U", "program": "our DFT code", "energy_above_hull_meV_per_atom": 0, "magnetic_order": "antiferromagnetic"}, "notes_on_the_results": {"notes": ["The remaining notes are on the crystal's structure and ground state.", "In rougher runs, whose k-points may differ, another magnetic order has nearly the lowest one's energy, and a gap in r²SCAN+U that is about 0.5 eV wider."]}, "run_times": {"this_property": ["Our DFT code, r²SCAN+U single point with density of states, 2 runs (20 atoms, 100 k-points, 700-point k-mesh for the density of states, spin-polarised): 27 to 37 s each on 16 vCPUs (AMD EPYC).", "Of these, the runs added for the analysis of the shells used 7.2 vCPU-minutes.", "Of these, the runs added for the analysis of the band edges used 9.9 vCPU-minutes."]}}